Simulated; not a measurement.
{"series": "Core levels after adsorption of MoO2Cl2 on the bare (100) faces of cubic nitrides and carbides", "what_changes": "the compound", "about": "These values are gathered from the members' own records, and the series may have further members that aren't given here. A pair of members is compared in the methods that have both. The methods disagree on it if two put it in opposite orders, each by more than any stated margin, and it's otherwise too close to tell if one is within that margin. Signs are counted likewise. A percentage is null where the mean size is within the margin. Agreement between methods doesn't show that they're right.", "quantities": [{"quantity": "Mo 3d5/2 binding energy from the Fermi level, in eV", "methods_and_checks": ["Plane-wave PAW DFT in VASP 6.6.1, as the difference of total energies with and without a core hole, corrected on a surface for the hole's periodic images. Each functional takes the same structure, which r²SCAN+rVV10 in our DFT code relaxed, mostly from a learned potential's proposal. Each element's binding energies are tied to one measured line, so the functionals' agreement on their size shows little, and it's their changes between members that test them. The runs have a frozen core, and on our test molecules r²SCAN's 2p shifts of Al, Si, P and S were on average 6 to 7% larger than all-electron PySCF's, by up to 0.6 eV, and some metals' were off by as large a share or more. A small shift whose initial- and final-state parts nearly cancel can be off by a larger one. A member with unlike atoms of an element gives the sort that its note names. Unless the quantity names an element, that atom can be of another element from one member to the next, as the one that binds comes first. Outside metals each face has its own zero, its vacuum level, so a change of binding energy between faces includes that of their potentials, and spectra wouldn't show it as it stands. Members can differ in their site and coverage, and their own records have the known errors."], "members": [{"member": "bare TiN(100)", "note": "3d5/2 of Mo in MoO2Cl2, bonded to 2 O and 2 Cl, and to N of the surface; its sort is unchecked against measurements", "r²SCAN": 229.16, "RPBE": 229.1, "PBEsol": 229.11}, {"member": "bare cubic TaN(100), distorted", "note": "3d5/2 of Mo in MoO2Cl2, bonded to 2 O and 2 Cl, and to N of the surface; its own record has a doubt; its sort is unchecked against measurements. Here the slab is probably too thin or too distorted, so Ta's lines may be off by 0.8 eV, which can be most of a shift, and others are less sure.", "r²SCAN": 228.68, "RPBE": 228.59, "PBEsol": 228.59}], "agreement": {"margin": 0.1, "all methods": {"on_each_member's_sign": {"agree": 2, "disagree": 0}, "on_each_pair's_order": {"agree": 1, "disagree": 0}}, "RPBE against r²SCAN": {"on_each_member's_sign": {"agree": 2, "disagree": 0}, "on_each_pair's_order": {"agree": 1, "disagree": 0}, "mean_difference": -0.075, "mean_absolute_difference_as_percent_of_the_mean_size": 0.0, "mean_absolute_difference_in_changes_between_members_as_percent_of_their_mean_size": 6.3}, "PBEsol against r²SCAN": {"on_each_member's_sign": {"agree": 2, "disagree": 0}, "on_each_pair's_order": {"agree": 1, "disagree": 0}, "mean_difference": -0.07, "mean_absolute_difference_as_percent_of_the_mean_size": 0.0, "mean_absolute_difference_in_changes_between_members_as_percent_of_their_mean_size": 8.3}}}, {"quantity": "shift from free MoO2Cl2's Mo bonded to 2 O and 2 Cl, in eV", "methods_and_checks": ["Plane-wave PAW DFT in VASP 6.6.1, as the difference of total energies with and without a core hole, corrected on a surface for the hole's periodic images. Each functional takes the same structure, which r²SCAN+rVV10 in our DFT code relaxed, mostly from a learned potential's proposal. Each element's binding energies are tied to one measured line, so the functionals' agreement on their size shows little, and it's their changes between members that test them. The runs have a frozen core, and on our test molecules r²SCAN's 2p shifts of Al, Si, P and S were on average 6 to 7% larger than all-electron PySCF's, by up to 0.6 eV, and some metals' were off by as large a share or more. A small shift whose initial- and final-state parts nearly cancel can be off by a larger one. A member with unlike atoms of an element gives the sort that its note names. Unless the quantity names an element, that atom can be of another element from one member to the next, as the one that binds comes first. Outside metals each face has its own zero, its vacuum level, so a change of binding energy between faces includes that of their potentials, and spectra wouldn't show it as it stands. Members can differ in their site and coverage, and their own records have the known errors."], "members": [{"member": "bare TiN(100)", "note": "3d5/2 of Mo in MoO2Cl2, bonded to 2 O and 2 Cl, and to N of the surface; counted from free MoO2Cl2's Mo bonded to 2 O and 2 Cl; its sort is unchecked against measurements", "r²SCAN": -7.75, "RPBE": -7.42, "PBEsol": -7.12}, {"member": "bare cubic TaN(100), distorted", "note": "3d5/2 of Mo in MoO2Cl2, bonded to 2 O and 2 Cl, and to N of the surface; counted from free MoO2Cl2's Mo bonded to 2 O and 2 Cl; its own record has a doubt; its sort is unchecked against measurements. Here the slab is probably too thin or too distorted, so Ta's lines may be off by 0.8 eV, which can be most of a shift, and others are less sure.", "r²SCAN": -7.65, "RPBE": -7.38, "PBEsol": -7.06}], "agreement": {"margin": 0.1, "all methods": {"on_each_member's_sign": {"agree": 2, "disagree": 0}, "on_each_pair's_order": {"agree": 0, "disagree": 0, "too_close_to_tell": 1}}, "RPBE against r²SCAN": {"on_each_member's_sign": {"agree": 2, "disagree": 0}, "on_each_pair's_order": {"agree": 0, "disagree": 0, "too_close_to_tell": 1}, "mean_difference": 0.3, "mean_absolute_difference_as_percent_of_the_mean_size": 3.9, "mean_absolute_difference_in_changes_between_members_as_percent_of_their_mean_size": null}, "PBEsol against r²SCAN": {"on_each_member's_sign": {"agree": 2, "disagree": 0}, "on_each_pair's_order": {"agree": 0, "disagree": 0, "too_close_to_tell": 1}, "mean_difference": 0.61, "mean_absolute_difference_as_percent_of_the_mean_size": 7.9, "mean_absolute_difference_in_changes_between_members_as_percent_of_their_mean_size": null}}}, {"quantity": "Cl 2p3/2 binding energy from the Fermi level, in eV", "methods_and_checks": ["Plane-wave PAW DFT in VASP 6.6.1, as the difference of total energies with and without a core hole, corrected on a surface for the hole's periodic images. Each functional takes the same structure, which r²SCAN+rVV10 in our DFT code relaxed, mostly from a learned potential's proposal. Each element's binding energies are tied to one measured line, so the functionals' agreement on their size shows little, and it's their changes between members that test them. The runs have a frozen core, and on our test molecules r²SCAN's 2p shifts of Al, Si, P and S were on average 6 to 7% larger than all-electron PySCF's, by up to 0.6 eV, and some metals' were off by as large a share or more. A small shift whose initial- and final-state parts nearly cancel can be off by a larger one. A member with unlike atoms of an element gives the sort that its note names. Unless the quantity names an element, that atom can be of another element from one member to the next, as the one that binds comes first. Outside metals each face has its own zero, its vacuum level, so a change of binding energy between faces includes that of their potentials, and spectra wouldn't show it as it stands. Members can differ in their site and coverage, and their own records have the known errors."], "members": [{"member": "bare TiN(100)", "note": "2p3/2 of Cl in MoO2Cl2, bonded to Mo, and to Ti of the surface; its sort is unchecked against measurements", "r²SCAN": 198.96, "RPBE": 198.93, "PBEsol": 198.95}, {"member": "bare cubic TaN(100), distorted", "note": "2p3/2 of Cl in MoO2Cl2, bonded to Mo, and to Ta of the surface; its own record has a doubt; its sort is unchecked against measurements. Here the slab is probably too thin or too distorted, so Ta's lines may be off by 0.8 eV, which can be most of a shift, and others are less sure.", "r²SCAN": 199.22, "RPBE": 199.23, "PBEsol": 199.23}], "agreement": {"margin": 0.1, "all methods": {"on_each_member's_sign": {"agree": 2, "disagree": 0}, "on_each_pair's_order": {"agree": 1, "disagree": 0}}, "RPBE against r²SCAN": {"on_each_member's_sign": {"agree": 2, "disagree": 0}, "on_each_pair's_order": {"agree": 1, "disagree": 0}, "mean_difference": -0.01, "mean_absolute_difference_as_percent_of_the_mean_size": 0.0, "mean_absolute_difference_in_changes_between_members_as_percent_of_their_mean_size": 15.4}, "PBEsol against r²SCAN": {"on_each_member's_sign": {"agree": 2, "disagree": 0}, "on_each_pair's_order": {"agree": 1, "disagree": 0}, "mean_difference": 0.0, "mean_absolute_difference_as_percent_of_the_mean_size": 0.0, "mean_absolute_difference_in_changes_between_members_as_percent_of_their_mean_size": 7.7}}}, {"quantity": "shift from free MoO2Cl2's Cl bonded to Mo, in eV", "methods_and_checks": ["Plane-wave PAW DFT in VASP 6.6.1, as the difference of total energies with and without a core hole, corrected on a surface for the hole's periodic images. Each functional takes the same structure, which r²SCAN+rVV10 in our DFT code relaxed, mostly from a learned potential's proposal. Each element's binding energies are tied to one measured line, so the functionals' agreement on their size shows little, and it's their changes between members that test them. The runs have a frozen core, and on our test molecules r²SCAN's 2p shifts of Al, Si, P and S were on average 6 to 7% larger than all-electron PySCF's, by up to 0.6 eV, and some metals' were off by as large a share or more. A small shift whose initial- and final-state parts nearly cancel can be off by a larger one. A member with unlike atoms of an element gives the sort that its note names. Unless the quantity names an element, that atom can be of another element from one member to the next, as the one that binds comes first. Outside metals each face has its own zero, its vacuum level, so a change of binding energy between faces includes that of their potentials, and spectra wouldn't show it as it stands. Members can differ in their site and coverage, and their own records have the known errors."], "members": [{"member": "bare TiN(100)", "note": "2p3/2 of Cl in MoO2Cl2, bonded to Mo, and to Ti of the surface; counted from free MoO2Cl2's Cl bonded to Mo; its sort is unchecked against measurements", "r²SCAN": -4.88, "RPBE": -4.87, "PBEsol": -4.72}, {"member": "bare cubic TaN(100), distorted", "note": "2p3/2 of Cl in MoO2Cl2, bonded to Mo, and to Ta of the surface; counted from free MoO2Cl2's Cl bonded to Mo; its own record has a doubt; its sort is unchecked against measurements. Here the slab is probably too thin or too distorted, so Ta's lines may be off by 0.8 eV, which can be most of a shift, and others are less sure.", "r²SCAN": -4.04, "RPBE": -4.02, "PBEsol": -3.85}], "agreement": {"margin": 0.1, "all methods": {"on_each_member's_sign": {"agree": 2, "disagree": 0}, "on_each_pair's_order": {"agree": 1, "disagree": 0}}, "RPBE against r²SCAN": {"on_each_member's_sign": {"agree": 2, "disagree": 0}, "on_each_pair's_order": {"agree": 1, "disagree": 0}, "mean_difference": 0.015, "mean_absolute_difference_as_percent_of_the_mean_size": 0.3, "mean_absolute_difference_in_changes_between_members_as_percent_of_their_mean_size": 1.2}, "PBEsol against r²SCAN": {"on_each_member's_sign": {"agree": 2, "disagree": 0}, "on_each_pair's_order": {"agree": 1, "disagree": 0}, "mean_difference": 0.175, "mean_absolute_difference_as_percent_of_the_mean_size": 3.9, "mean_absolute_difference_in_changes_between_members_as_percent_of_their_mean_size": 3.6}}}, {"quantity": "O 1s binding energy from the Fermi level, in eV", "methods_and_checks": ["Plane-wave PAW DFT in VASP 6.6.1, as the difference of total energies with and without a core hole, corrected on a surface for the hole's periodic images. Each functional takes the same structure, which r²SCAN+rVV10 in our DFT code relaxed, mostly from a learned potential's proposal. Each element's binding energies are tied to one measured line, so the functionals' agreement on their size shows little, and it's their changes between members that test them. The runs have a frozen core, and on our test molecules r²SCAN's 2p shifts of Al, Si, P and S were on average 6 to 7% larger than all-electron PySCF's, by up to 0.6 eV, and some metals' were off by as large a share or more. A small shift whose initial- and final-state parts nearly cancel can be off by a larger one. A member with unlike atoms of an element gives the sort that its note names. Unless the quantity names an element, that atom can be of another element from one member to the next, as the one that binds comes first. Outside metals each face has its own zero, its vacuum level, so a change of binding energy between faces includes that of their potentials, and spectra wouldn't show it as it stands. Members can differ in their site and coverage, and their own records have the known errors."], "members": [{"member": "bare TiN(100)", "note": "1s of O in MoO2Cl2, bonded to Mo, and to Ti of the surface; its sort is unchecked against measurements", "r²SCAN": 529.84, "RPBE": 529.85, "PBEsol": 530.02}, {"member": "bare cubic TaN(100), distorted", "note": "1s of O in MoO2Cl2, bonded to Mo, and to Ta of the surface; its own record has a doubt; its sort is unchecked against measurements. Here the slab is probably too thin or too distorted, so Ta's lines may be off by 0.8 eV, which can be most of a shift, and others are less sure.", "r²SCAN": 530.12, "RPBE": 530.13, "PBEsol": 530.28}], "agreement": {"margin": 0.1, "all methods": {"on_each_member's_sign": {"agree": 2, "disagree": 0}, "on_each_pair's_order": {"agree": 1, "disagree": 0}}, "RPBE against r²SCAN": {"on_each_member's_sign": {"agree": 2, "disagree": 0}, "on_each_pair's_order": {"agree": 1, "disagree": 0}, "mean_difference": 0.01, "mean_absolute_difference_as_percent_of_the_mean_size": 0.0, "mean_absolute_difference_in_changes_between_members_as_percent_of_their_mean_size": 0.0}, "PBEsol against r²SCAN": {"on_each_member's_sign": {"agree": 2, "disagree": 0}, "on_each_pair's_order": {"agree": 1, "disagree": 0}, "mean_difference": 0.17, "mean_absolute_difference_as_percent_of_the_mean_size": 0.0, "mean_absolute_difference_in_changes_between_members_as_percent_of_their_mean_size": 7.1}}}, {"quantity": "shift from free MoO2Cl2's O bonded to Mo, in eV", "methods_and_checks": ["Plane-wave PAW DFT in VASP 6.6.1, as the difference of total energies with and without a core hole, corrected on a surface for the hole's periodic images. Each functional takes the same structure, which r²SCAN+rVV10 in our DFT code relaxed, mostly from a learned potential's proposal. Each element's binding energies are tied to one measured line, so the functionals' agreement on their size shows little, and it's their changes between members that test them. The runs have a frozen core, and on our test molecules r²SCAN's 2p shifts of Al, Si, P and S were on average 6 to 7% larger than all-electron PySCF's, by up to 0.6 eV, and some metals' were off by as large a share or more. A small shift whose initial- and final-state parts nearly cancel can be off by a larger one. A member with unlike atoms of an element gives the sort that its note names. Unless the quantity names an element, that atom can be of another element from one member to the next, as the one that binds comes first. Outside metals each face has its own zero, its vacuum level, so a change of binding energy between faces includes that of their potentials, and spectra wouldn't show it as it stands. Members can differ in their site and coverage, and their own records have the known errors."], "members": [{"member": "bare TiN(100)", "note": "1s of O in MoO2Cl2, bonded to Mo, and to Ti of the surface; counted from free MoO2Cl2's O bonded to Mo; its sort is unchecked against measurements", "r²SCAN": -5.84, "RPBE": -5.77, "PBEsol": -5.54}, {"member": "bare cubic TaN(100), distorted", "note": "1s of O in MoO2Cl2, bonded to Mo, and to Ta of the surface; counted from free MoO2Cl2's O bonded to Mo; its own record has a doubt; its sort is unchecked against measurements. Here the slab is probably too thin or too distorted, so Ta's lines may be off by 0.8 eV, which can be most of a shift, and others are less sure.", "r²SCAN": -4.99, "RPBE": -4.93, "PBEsol": -4.69}], "agreement": {"margin": 0.1, "all methods": {"on_each_member's_sign": {"agree": 2, "disagree": 0}, "on_each_pair's_order": {"agree": 1, "disagree": 0}}, "RPBE against r²SCAN": {"on_each_member's_sign": {"agree": 2, "disagree": 0}, "on_each_pair's_order": {"agree": 1, "disagree": 0}, "mean_difference": 0.065, "mean_absolute_difference_as_percent_of_the_mean_size": 1.2, "mean_absolute_difference_in_changes_between_members_as_percent_of_their_mean_size": 1.2}, "PBEsol against r²SCAN": {"on_each_member's_sign": {"agree": 2, "disagree": 0}, "on_each_pair's_order": {"agree": 1, "disagree": 0}, "mean_difference": 0.3, "mean_absolute_difference_as_percent_of_the_mean_size": 5.5, "mean_absolute_difference_in_changes_between_members_as_percent_of_their_mean_size": 0.0}}}, {"quantity": "shift from the substrate's own line, of a surface atom that the species has changed, in eV", "methods_and_checks": ["Plane-wave PAW DFT in VASP 6.6.1, as the difference of total energies with and without a core hole, corrected on a surface for the hole's periodic images. Each functional takes the same structure, which r²SCAN+rVV10 in our DFT code relaxed, mostly from a learned potential's proposal. Each element's binding energies are tied to one measured line, so the functionals' agreement on their size shows little, and it's their changes between members that test them. The runs have a frozen core, and on our test molecules r²SCAN's 2p shifts of Al, Si, P and S were on average 6 to 7% larger than all-electron PySCF's, by up to 0.6 eV, and some metals' were off by as large a share or more. A small shift whose initial- and final-state parts nearly cancel can be off by a larger one. A member with unlike atoms of an element gives the sort that its note names. Unless the quantity names an element, that atom can be of another element from one member to the next, as the one that binds comes first. Outside metals each face has its own zero, its vacuum level, so a change of binding energy between faces includes that of their potentials, and spectra wouldn't show it as it stands. Members can differ in their site and coverage, and their own records have the known errors."], "members": [{"member": "bare TiN(100)", "note": "2p3/2 of surface Ti bonded to 5 N, and to O of the species; its sort is unchecked against measurements", "r²SCAN": 0.44, "RPBE": 0.37, "PBEsol": 0.36}, {"member": "bare cubic TaN(100), distorted", "note": "4f7/2 of surface Ta bonded to 5 N, and to O of the species; its own record has a doubt; its sort is unchecked against measurements. Here the slab is probably too thin or too distorted, so Ta's lines may be off by 0.8 eV, which can be most of a shift, and others are less sure.", "r²SCAN": 0.27, "RPBE": 0.16, "PBEsol": 0.12}], "agreement": {"margin": 0.1, "all methods": {"on_each_member's_sign": {"agree": 2, "disagree": 0}, "on_each_pair's_order": {"agree": 1, "disagree": 0}}, "RPBE against r²SCAN": {"on_each_member's_sign": {"agree": 2, "disagree": 0}, "on_each_pair's_order": {"agree": 1, "disagree": 0}, "mean_difference": -0.09, "mean_absolute_difference_as_percent_of_the_mean_size": 25.4, "mean_absolute_difference_in_changes_between_members_as_percent_of_their_mean_size": 23.5}, "PBEsol against r²SCAN": {"on_each_member's_sign": {"agree": 2, "disagree": 0}, "on_each_pair's_order": {"agree": 1, "disagree": 0}, "mean_difference": -0.115, "mean_absolute_difference_as_percent_of_the_mean_size": 32.4, "mean_absolute_difference_in_changes_between_members_as_percent_of_their_mean_size": 41.2}}}]}